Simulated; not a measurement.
{"formula": "Cs2NaAu3F12", "space_group": "R-3", "property": "electric field gradients and quadrupole couplings", "method": {"name": "r²SCAN", "program": "dft", "known_error": "These runs use's own PAW data, which differ from the ground state's."}, "notes": ["The gradients are for atoms at rest. Vzz is the tensor's principal value of largest size. A coupling is the size of eQVzz/h, for the isotope's tabulated quadrupole moment Q (Stone, IAEA, INDC(NDS)-0833, 2021). A site's number counts its element's sites in the structure's order.", "Spin–orbit coupling is left out, which can move the gradients at and beside Au. In our tests it moved some heavy elements' by next to nothing, and Bi's in Bi₂Se₃ by over half.", "The remaining notes are on the crystal's structure and ground state.", "In our tests on compounds of Rh, Ir, Pd, Pt or Au with oxygen or a halogen, the gap in r²SCAN was typically 30 to 50% narrower than HSE06's, which may itself be too wide.", "With spin–orbit coupling a gap in r²SCAN is usually too narrow, so it needn't be nearer the real one than the gap without."], "values": {"sites": {"Cs": {"Vzz_1e21_V_per_m2": 4.26, "asymmetry": 0.0, "isotope": "133Cs", "quadrupole_coupling_size_MHz": 0.353, "highest_NQR_line_MHz": 0.076}, "Na": {"Vzz_1e21_V_per_m2": -0.44, "asymmetry": 0.0, "isotope": "23Na", "quadrupole_coupling_size_MHz": 1.1, "highest_NQR_line_MHz": 0.551}, "Au": {"Vzz_1e21_V_per_m2": -18.3, "asymmetry": 0.1, "Vzz_axis": "at 90° to its shortest bond (to F)", "isotope": "197Au", "quadrupole_coupling_size_MHz": 242, "highest_NQR_line_MHz": 121}, "F1": {"Vzz_1e21_V_per_m2": 22.2, "asymmetry": 0.04}, "F2": {"Vzz_1e21_V_per_m2": 22.3, "asymmetry": 0.03}}}, "structure": {"cell": {"a": 8.002, "c": 17.525}, "sites": [["Cs", "6c", 0, 0, 0.3705], ["Na", "3a", 0, 0, 0], ["Au", "9d", 0.5, 0, 0.5], ["F", "18f", -0.0041, 0.2234, 0.9201], ["F", "18f", 0.0527, 0.7887, 0.2343]], "relaxed_in": "r²SCAN", "starting_structure": "a guess, made by putting other elements into another crystal's structure, and relaxing or resizing it with learned potentials"}, "ground_state": {"method": "r²SCAN", "program": "dft", "energy_above_hull_meV_per_atom": 0, "magnetic_order": "none"}, "notes_on_the_results": {"notes": ["Among the atoms of Au, Vzz lies along 3 different directions.", "By Löwdin's projections in the DFT code, Au's d orbitals hold 8.83 electrons, and dxy + dx²−y² − (dxz + dyz)/2 − dz² is −0.90, with z along the axis of Vzz. These counts move charge from anions to cations, so they compare only between sites with like neighbours, and to about 0.03 electron. A positive imbalance makes Vzz more positive, but uneven p orbitals, which aren't counted, often outweigh it.", "The gradient at Au is less sure than the known error says. Those of linear gold(I) were 11 to 38% too small, and those of square-planar gold(III) up to 1.9 mm/s off, most of all where the measured one is near zero."]}, "run_times": {"this_property": ["r²SCAN single point with electric field gradients (18 atoms, 5×5×5 k-mesh): 20 s on 4 vCPUs (Intel Xeon).", "r²SCAN single point (18 atoms, 5×5×5 k-mesh): 49 s on 4 vCPUs (Intel Xeon).", "Together these used 4.6 vCPU-minutes."]}}